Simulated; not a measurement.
{"formula": "Sc2H4S", "space_group": "R-3m", "property": "optical response and colour of a metal", "method": {"name": "r²SCAN", "program": "dft", "known_error": "In our tests on 21 metals, its reflectance near 633 nm missed the measured one by 4 percentage points in the median, but by 19 to 28 in copper, TiN and AuAl₂, and in an earlier test by 38 in VN."}, "notes": ["The spectrum is that of independent particles, without local fields or spin–orbit coupling. The free electrons' damping isn't calculated, but taken as 0.1 eV. The transitions between bands are smeared by 0.1 eV, and their lifetimes, which would smooth peaks and dips, are left out.", "A reflectance is a flat surface's at normal incidence, and the colour is that of its mirror reflection in daylight. They and ε are means over polarisations. The film is free-standing and has that mean ε, and the sunlight is AM1.5G. The sphere is far smaller than the wavelength, and a value for a range is a mean over photon energy. The dip is the lowest clear local minimum from 390 to 750 nm, and its place is only rough."], "caution": "Some of these results are doubtful; see the notes after them.", "values": {"unscreened_plasma_energy_of_free_electrons_eV": null, "polarisation_of_plasmon_and_onset": "none, as they are those of the mean ε", "lowest_plasmon_eV": null, "interband_onset_eV": null, "reflectance_percent": {"450 nm": 29, "550 nm": 28, "633 nm": 27, "650 nm": 27}, "permittivity_at_633_nm": {"ε1": 8.5, "ε2": 3.5}, "dip_in_reflectance": {"wavelength_nm": 650, "reflectance_percent": 27}, "interband_ε2": {"0.5 eV": 6.4, "0.75 eV": 4.2, "1 eV": 5.4, "1.25 eV": 4.7, "1.5 eV": 4.1, "2 eV": 3.4, "3 eV": 4.5, "5 eV": 8.8}, "colour_CIELAB": {"L*": 60, "a*": -1, "b*": -1, "C*": 2}, "sunlight_absorbed_by_an_opaque_piece_percent": 71, "daylight_through_a_10_nm_film_percent": 61, "width_of_hyperbolic_range_eV": 0.0, "absorption_of_a_small_sphere_in_water_um2_per_um3": {"400 to 700 nm": 6.1, "700 to 1350 nm": 3.6}, "mean_interband_ε2_from_800_to_2500_nm": 4.8}, "structure": {"cell": {"a": 3.436, "c": 19.682}, "sites": [["Sc", "6c", 0, 0, 0.2424], ["H", "6c", 0, 0, 0.1383], ["H", "6c", 0, 0, 0.4338], ["S", "3a", 0, 0, 0]], "relaxed_in": "r²SCAN", "starting_structure": "a calculated one from the Alexandria database"}, "ground_state": {"method": "r²SCAN", "program": "dft", "energy_above_hull_meV_per_atom": 8, "magnetic_order": "none"}, "notes_on_the_results": {"notes": ["In this method it is a semimetal, whose few free carriers depend on how the Fermi level is smeared. Their plasma energy comes out about 0.5 eV (0.5 across c and 0.1 along c), which is too rough to count as a value, and the plasmon gets none either.", "Up to 8 eV, the mean ε₂ of the transitions between bands has local peaks of 15 at 4.6 eV and 11 at 5.5 eV. It is already over 1 at 0.3 eV, the lowest energy that is looked at, so no onset is given.", "The absorption of a small sphere of it in water has no strong, clear peak between 0.5 and 5 eV, but rises to 43 μm² per μm³ by 5 eV. The sphere's plasmon needs ε₁ near −3.5 and a small ε₂.", "From 4.73 eV to 5.11 eV, ε₁ is negative for one polarisation and positive for another, and that is the widest of several such stretches. But to count as hyperbolic it has to be larger in size than ε₂ in both, and no such range is 0.05 eV wide. Within that stretch it comes nearest at 4.88 eV, where ε is 2.2 + 9.3i across c and −2.0 + 13i along c.", "The remaining notes are on the crystal's structure and ground state.", "The ground state's bands, in r²SCAN, touch or overlap only slightly, and that functional can close a real gap."]}, "run_times": {"this_property": ["r²SCAN single point with independent-particle optics (7 atoms, 1,323 k-points, 50 bands, k·p interpolation between the k-points): 32 s on 4 vCPUs (Intel Xeon)."]}}